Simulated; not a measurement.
{"formula": "Na2SrV3O9", "space_group": "P2_1/c", "property": "magnetic ground state among collinear orders", "method": {"name": "r²SCAN+U (U = 1 eV on V)", "program": "dft", "known_error": "On oxides and halides with a U in our tests, it told rightly whether a magnet has a net moment or is an antiferromagnet in 158 of 184, missed measured ordered moments by 0.3 μB on average, and gave an order to 10 of 11 that really have none. Its competing phases and elements may have used any of our builds. Put on one zero, their energies agreed within 0.13 meV per atom in nine of ten, but about one magnetic run in fifty ended in another state."}, "notes": ["The moments are spins alone, and a site's is that within a sphere whose radius is about 0.4 of its atom's shortest bond.", "A label such as V3 counts that element's sites, in the structure's order.", "A U can give moments to a compound with one d electron that really has none, as it does the metal SrVO₃, and VO₂, whose ions really pair."], "caution": "Some of these results are doubtful; see the notes after them.", "structure": {"cell": {"a": 5.406, "b": 14.864, "c": 10.11, "beta": 97.79}, "sites": [["Na", "4e", 0.2358, 0.2081, 0.03], ["Na", "4e", 0.2486, 0.5659, 0.478], ["Sr", "4e", 0.2592, 0.6138, 0.0295], ["V", "4e", 0.2078, 0.0488, 0.2948], ["V", "4e", 0.2117, 0.7378, 0.7542], ["V", "4e", 0.294, 0.0993, 0.7169], ["O", "4e", 0.0327, 0.0148, 0.6467], ["O", "4e", 0.0368, 0.1918, 0.6718], ["O", "4e", 0.1747, 0.0609, 0.1296], ["O", "4e", 0.188, 0.7174, 0.59], ["O", "4e", 0.2488, 0.1428, 0.3875], ["O", "4e", 0.2471, 0.6515, 0.2765], ["O", "4e", 0.3472, 0.089, 0.8781], ["O", "4e", 0.4784, 0.5138, 0.8503], ["O", "4e", 0.4805, 0.6883, 0.8407]], "relaxed_in": "r²SCAN+U (U = 1 eV on V)", "starting_structure": "a measured one from the Crystallography Open Database"}, "values": {"magnetic_order": "antiferromagnetic", "kind_of_order_is_decided_in_this_method": true, "net_moment_μB_per_formula_unit": 0.0, "site_moments_μB": {"V3": [0.68, -0.68], "O7": [0.09, -0.09]}, "list_of_orders": [{"order": "the ground state's order (spins opposed in all of the V3–V3 pairs at 5.41 Å, none at 5.85 Å, all at 6.56 Å and none at 6.76 Å)", "energy_meV_per_magnetic_atom": -4.3}, {"order": "spins opposed in all of the V3–V3 pairs at 5.41 Å, all at 5.85 Å, none at 6.56 Å and all at 6.76 Å", "energy_meV_per_magnetic_atom": -4.2}, {"order": "spins opposed in all of the V3–V3 pairs at 5.41 Å, none at 5.85 Å, none at 6.56 Å and half at 6.76 Å", "energy_meV_per_magnetic_atom": -4.2}, {"order": "spins opposed in all of the V3–V3 pairs at 5.41 Å, all at 5.85 Å, all at 6.56 Å and half at 6.76 Å", "energy_meV_per_magnetic_atom": -4.2}, {"order": "parallel spins", "energy_meV_per_magnetic_atom": 0}]}, "ground_state": {"method": "r²SCAN+U", "program": "dft", "energy_above_hull_meV_per_atom": 0}, "notes_on_the_results": {"notes": ["By their coarse meshes of k-points, the list's energies can be several meV off.", "Spins are opposed in all of the V3–V3 pairs at 5.41 Å and in none at 5.85 Å. The spins form (100) layers 2.2 to 3.1 Å apart, two up and two down.", "This is the lowest state found from 14 collinear starts. The list's distances and energies, per magnetic atom, are from rougher runs with fewer k-points, on the structure relaxed from parallel spins. With the full k-points, and relaxed only where that promised a gain, this state lies 4.3 meV per magnetic atom below parallel spins. Relaxing this order promised next to no gain, so its structure is the one to which the parallel start relaxed. The list leaves out further states, from −4.2 up. The atoms that count as magnetic here are 1/3 of the V.", "The electrons with a U may settle in several states, and this is the lowest that a search found in this cell."]}}